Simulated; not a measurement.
{"formula": "CoSb", "space_group": "P6_3/mmc", "property": "pair of antisites", "of": {"defect": "Co and Sb on each other's sites", "charge": 0}, "method": {"name": "r²SCAN supercell, relaxed in a fixed cell", "program": "dft", "known_error": "It wasn't checked against measurement; in our tests larger cells changed it by up to 0.52 eV, and may change it by more where the two atoms aren't neighbours or leave their sites."}, "notes": ["Two nearby atoms of unlike elements, from among Co and Sb, were exchanged in an antiferromagnetic supercell of 48 atoms that repeats every 9.3 Å, and all atoms were relaxed in the fixed cell.", "The values leave out spin–orbit coupling.", "The remaining notes are on the crystal's structure and ground state.", "r²SCAN puts the magnetic metals Cr, Fe and Co too low in energy beside many of their compounds, so one that has been made can seem unstable, most of all where that element is among its competing phases.", "r²SCAN can give a metal moments that are too large, or that the real one lacks, and can choose the wrong order."], "caution": "Some of these results are doubtful; see the notes after them.", "values": {"energy_to_exchange_two_nearby_atoms_eV": 4.8}, "structure": {"cell": {"a": 3.871, "c": 5.158}, "sites": [["Co", "2a", 0, 0, 0], ["Sb", "2c", "1/3", "2/3", 0.25]], "relaxed_in": "r²SCAN", "starting_structure": "a measured one from the Crystallography Open Database"}, "ground_state": {"method": "r²SCAN", "program": "dft", "energy_above_hull_meV_per_atom": 68, "magnetic_order": "antiferromagnetic"}, "notes_on_the_results": {"notes": ["Those differ slightly, which adds to the error of any difference between the runs, and can by itself fail a check.", "The cheapest pair that stays exchanged is Co–Sb (4.67 Å), whose exchange takes 4.80 eV.", "The mean distance to the atoms that were nearest to each site goes from 2.58 to 2.77 Å with Sb on Co's site (2 Co and 6 Sb, which end at 2.47 to 2.90 Å) and from 2.58 to 2.52 Å with Co on Sb's site (6 Co).", "The exchanged atoms' moments: Co +2.2 μB, against +0.7 on its own site. Each is counted in a sphere whose size follows the atom's shortest bond, so part of a change can come from that. It has a net moment of 4.50 μB.", "A learned potential (PET-OMat) gave DFT its first guesses, and found no other low minimum by pushing the atoms around this pair, leaving aside any in which it goes back. Also relaxed: Co–Sb (4.47 Å), 0.08 eV higher; Co–Sb (4.64 Å), 0.12 eV higher. Co–Sb (2.58 Å) doesn't count, since on relaxing one of the two atoms goes back to its own site. But the exchange of Co–Sb (2.58 Å) then leaves another defect, with an atom of Co 2.5 Å from the nearest Co site. That takes only about 1.0 eV, on the relaxation's k-points and with no further check, so the crystal may disorder more easily than its swap suggests.", "The remaining notes are on the crystal's structure and ground state.", "In its magnetic order, a distortion strains the crystal by up to 0.3%, which is averaged out in the structure that is given."]}, "run_times": {"this_property": ["The learned potential PET-OMat, relaxations of a supercell with an antisite pair, 2 runs (48 atoms): 27 s (3 defect positions) and 50 s (1 defect position) on 16 vCPUs.", "r²SCAN relaxation in a fixed cell, with its SCF unconverged, 4 runs (48 atoms, 24 k-points, spin-polarised): 23 to 31 min each on 16 vCPUs (AMD EPYC), summing to 1.7 h.", "r²SCAN relaxation in a fixed cell, 4 runs (48 atoms, 24 k-points, spin-polarised): from 1.7 h (5 steps) to 4.6 h (17 steps) on 32 vCPUs (AMD EPYC), summing to 10 h.", "r²SCAN single point, 7 runs (spin-polarised): from 84 s (8 atoms, 1,152 k-points) to 14 min (48 atoms, 192 k-points) on 16 vCPUs (AMD EPYC), summing to 48 min.", "r²SCAN single point (8 atoms, 144 k-points, spin-polarised): 15 s on 4 vCPUs (AMD EPYC).", "r²SCAN single point, with its SCF unconverged (48 atoms, 24 k-points, spin-polarised): 29 min on 16 vCPUs (AMD EPYC).", "r²SCAN single point (48 atoms, 24 k-points, spin-polarised): 31 min on 32 vCPUs (Intel Xeon).", "r²SCAN relaxation in a fixed cell (48 atoms, 24 k-points, spin-polarised, 4 steps): 3.1 min on 16 vCPUs (AMD EPYC).", "Together these used 399 vCPU-hours.", "Its runs, timed or not, include those on the perfect crystal."]}}